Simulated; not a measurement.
{"material": "Pt₂Ga₃ on O-terminated diamond(110)", "family": "contacts to diamond", "design": {"semiconductor": "diamond", "face": "(110)", "contact": "Pt2Ga3", "termination": "O"}, "name": "Pt₂Ga₃ on O-terminated diamond(110)", "semiconductor": "diamond", "semiconductor_face": "(110)", "contact": "Pt2Ga3", "contact_structure": "relaxed from COD 7221119", "contact_space_group": "P-3m1", "spin": "none, so any magnetic order is left out", "terminating_element": "O", "segregated_element": null, "method": "Periodic cells of alternating semiconductor and contact, each with two interfaces and its own orientation of the contact, which takes the strain. The learned potential PET-MAD chose each cell's endings and arrangement. Our DFT code then relaxed all but the semiconductor's middle in r²SCAN (PAW, 480 eV). A barrier joins r²SCAN's Fermi level to the bulk's HSE06 band edges through the electrostatic potential in that middle, with spin–orbit coupling in the valence edge. It and the interface energy are means of the cell's two interfaces. The interface energy is against the bulk semiconductor and the strained contact, whose strain energy is the learned potential's, at the chemical potentials given, which are in the middle of any range that is left free, and against the pure element for any added atoms. That with no reservoir has each cell at the potentials that favour it least, of those that the two crystals allow. A relaxation has settled once its forces are under 0.12 eV/Å and the next step promises under 0.03 eV, or once they are under 0.35 eV/Å and two steps have gained under 0.03 eV.", "check_against_measurements": {"summary": "This method failed its comparison with measurements on such contacts. Against published hole barriers of 38 contacts on bare or terminated diamond, it was 0.62 eV off (root mean square), and 0.31 eV too high on average. The difference between two contacts or terminations was 0.66 eV off, which ties with the 0.67 eV of predicting none. Compounds and interface energies are unchecked. That comparison came before terminated faces were made to keep their order, and a rerun of most of those cases was no better. The calculated gap is 5.30 eV, against a measured 5.47 (as quoted by Baumann and Nemanich, Journal of Applied Physics 83, 2072, 1998). So these values are this method's, and aren't known to be a real contact's.", "properties": {}}, "notes": ["every interface is clean and at 0 K; the search lets the outer 3 to 4 Å of each crystal mix, which for a reactive metal can take up most or all of the contact, as that may be only 11 Å thick", "the search is short and can miss the lowest arrangement, and the barriers have no image lowering or band bending", "the k-mesh is shifted to leave out the zone's centre, so states at a band's very edge aren't sampled; a negative barrier means that the Fermi level lies in the band, and its size is rough", "VASP supplied the band edges' small steps from the k-mesh to the true extrema, and the spin–orbit shift", "each face has one terminating atom for each of its outer atoms, and the search favoured arrangements that keep that layer on it under the contact"], "electron_barrier_eV": 3.48, "hole_barrier_eV": 1.82, "hse06_band_gap_eV": 5.3, "interface_energy_J_per_m2": 0.51, "interface_energy_with_no_reservoir_J_per_m2": 0.83, "values_are": "means over the cells", "cells_without_a_result": 0, "barrier_standard_error_eV": 0.37, "barrier_standard_error_is": "from the 0.52 eV by which such a contact's cells usually scatter", "chemical_potentials_against_the_elements_eV": {"C": 0.0, "Pt": -0.8, "Ga": -0.54}, "cells": [{"contact_face": "(10-11)", "contact_strains_percent": [2.7, -3.6], "area_angstrom2": 53.8, "formula": "C180Ga28O24Pt16", "electron_barrier_eV": 3.65, "hole_barrier_eV": 1.64, "interface_energy_J_per_m2": 0.35, "k_mesh": [6, 2, 1], "largest_force_eV_per_angstrom": 0.15, "relaxation_settled": true, "thickest_mixed_layer_angstrom": 0.0, "contact_atoms": 44, "contact_atoms_over_3.6_angstrom_from_the_semiconductors": 34, "structure_from_the_learned_potential": {"lattice_angstrom": [[2.518, 3.561, 0.0], [-10.071, 7.121, 0.0], [-3.683, 1.663, 35.274]], "species": ["Ga", "Ga", "Ga", "Ga", "Ga", "Ga", "Pt", "Pt", "Pt", "Pt", "Ga", "Ga", "Ga", "Ga", "Ga", "O", "O", "O", "O", "O", "O", "O", "O", "O", "O", "O", "O", "C", "C", "C", "C", "C", "C", "C", "C", "C", "C", "C", "C", "C", "C", "C", "C", "C", "C", "C", "C", "C", "C", "C", "C", "C", "C", "C", "C", "C", "C", "C", "C", "C", "C", "C", "C", "C", "C", "C", "C", "C", "C", "C", "C", "C", "C", "C", "C", "C", "C", "C", "C", "C", "C", "C", "C", "C", "C", "C", "C", "C", "C", "C", "C", "C", "C", "C", "C", "C", "C", "C", "C", "C", "C", "C", "C", "C", "C", "C", "C", "C", "C", "C", "C", "C", "C", "C", "C", "C", "C", "C", "C", "C", "C", "C", "C", "C", "C", "C", "C", "C", "C", "C", "C", "C", "C", "C", "C", "C", "C", "C", "C", "C", "C", "C", "C", "C", "C", "C", "C", "C", "C", "C", "C", "C", "C", "C", "C", "C", "C", "C", "C", "C", "C", "C", "C", "C", "C", "C", "C", "C", "C", "C", "C", "C", "C", "C", "C", "C", "C", "C", "C", "C", "C", "C", "C", "C", "C", "C", "C", "C", "C", "C", "C", "C", "C", "C", "C", "C", "C", "C", "C", "C", "C", "C", "C", "C", "C", "C", "C", "O", "O", "O", "O", "O", "O", "O", "O", "O", "O", "O", "O", "Ga", "Ga", "Ga", "Ga", "Ga", "Pt", "Pt", "Pt", "Pt", "Ga", "Ga", "Ga", "Ga", "Ga", "Ga", "Pt", "Pt", "Pt", "Pt", "Ga", "Ga", "Ga", "Ga", "Ga", "Ga", "Pt", "Pt", "Pt", "Pt"], "cartesian_positions_angstrom": [[-5.165, 6.788, -13.925], [-4.628, 3.825, -13.958], [-1.433, 1.478, -13.953], [-8.489, 9.228, -13.955], [-7.93, 5.98, -13.94], [-1.696, 4.27, -13.966], [-6.859, 7.891, -12.58], [-9.667, 7.396, -12.698], [-3.061, 2.51, -12.447], [-3.446, 5.675, -12.467], [-4.967, 4.053, -11.003], [-1.841, 4.149, -10.905], [1.342, 4.13, -10.883], [-5.363, 7.339, -10.672], [-8.375, 7.623, -10.574], [-0.089, 3.627, -9.798], [-6.319, 4.574, -9.778], [-3.668, 4.375, -9.701], [-6.342, 8.456, -9.451], [-7.519, 10.49, -9.626], [-7.531, 6.535, -9.335], [-2.208, 2.769, -9.269], [-1.557, 5.28, -9.224], [-8.779, 8.808, -9.211], [-5.093, 6.254, -9.192], [-2.657, 6.19, -9.173], [-1.111, 1.835, -9.18], [-0.02, 3.754, -8.334], [-3.751, 4.255, -8.298], [-3.765, 7.913, -8.302], [-6.286, 7.973, -8.167], [-0.006, 0.1, -8.241], [-5.036, 7.07, -8.143], [-2.508, 7.054, -8.1], [-7.568, 7.138, -8.119], [-8.805, 8.06, -8.107], [-1.268, 0.956, -8.101], [-1.317, 4.492, -8.048], [-2.45, 3.509, -8.048], [-6.294, 5.334, -7.002], [-6.293, 8.916, -6.962], [-7.557, 9.801, -6.984], [-0.003, 2.692, -6.961], [-3.775, 5.316, -6.966], [-5.035, 6.198, -6.923], [-7.552, 6.212, -6.939], [1.256, 1.819, -6.912], [-2.535, 6.213, -6.868], [-1.252, 1.794, -6.87], [-2.508, 2.65, -6.845], [-1.272, 5.358, -6.846], [-3.783, 8.006, -5.7], [-6.297, 8.012, -5.686], [-3.778, 4.44, -5.678], [-5.032, 7.109, -5.672], [-10.053, 7.128, -5.687], [-7.546, 7.118, -5.678], [0.009, 3.57, -5.674], [-8.807, 8.028, -5.665], [-2.53, 7.119, -5.648], [-1.238, 0.89, -5.645], [-2.516, 3.56, -5.629], [-1.252, 4.449, -5.629], [-6.3, 5.344, -4.424], [-6.29, 8.899, -4.414], [-7.545, 9.786, -4.421], [-3.784, 5.341, -4.412], [-7.553, 6.233, -4.416], [-5.04, 6.229, -4.413], [0.006, 2.668, -4.407], [-2.53, 6.235, -4.396], [-2.515, 2.669, -4.388], [-1.25, 1.777, -4.396], [1.262, 1.778, -4.407], [-1.263, 5.346, -4.393], [-7.553, 7.121, -3.147], [-6.294, 8.011, -3.147], [-2.518, 7.121, -3.147], [-3.777, 4.451, -3.147], [-5.036, 7.121, -3.147], [-3.777, 8.011, -3.147], [-2.518, 3.561, -3.147], [-1.259, 4.451, -3.147], [-7.553, 10.682, -3.147], [-8.812, 8.011, -3.147], [0.0, 3.561, -3.147], [-1.259, 0.89, -3.147], [-6.294, 8.902, -1.888], [-7.553, 6.231, -1.888], [-3.777, 5.341, -1.888], [-2.518, 6.231, -1.888], [-6.294, 5.341, -1.888], [-5.036, 6.231, -1.888], [-1.259, 5.341, -1.888], [-2.518, 2.67, -1.888], [-8.812, 8.902, -1.888], [-7.553, 9.792, -1.888], [-1.259, 1.78, -1.888], [0.0, 2.67, -1.888], [-7.553, 7.121, -0.629], [-6.294, 8.011, -0.629], [-2.518, 7.121, -0.629], [-3.777, 4.451, -0.629], [-5.036, 7.121, -0.629], [-3.777, 8.011, -0.629], [-2.518, 3.561, -0.629], [-1.259, 4.451, -0.629], [-7.553, 10.682, -0.629], [-8.812, 8.011, -0.629], [0.0, 3.561, -0.629], [1.259, 4.451, -0.629], [-6.294, 8.902, 0.629], [-7.553, 6.231, 0.629], [-3.777, 5.341, 0.629], [-2.518, 6.231, 0.629], [-6.294, 5.341, 0.629], [-5.036, 6.231, 0.629], [-1.259, 5.341, 0.629], [-2.518, 2.67, 0.629], [-8.812, 8.902, 0.629], [-7.553, 9.792, 0.629], [-1.259, 1.78, 0.629], [0.0, 2.67, 0.629], [-7.553, 7.121, 1.888], [-6.294, 8.011, 1.888], [-2.518, 7.121, 1.888], [-3.777, 4.451, 1.888], [-5.036, 7.121, 1.888], [-3.777, 8.011, 1.888], [-2.518, 3.561, 1.888], [-1.259, 4.451, 1.888], [-7.553, 10.682, 1.888], [-8.812, 8.011, 1.888], [0.0, 3.561, 1.888], [1.259, 4.451, 1.888], [-6.294, 8.902, 3.147], [-7.553, 6.231, 3.147], [-3.777, 5.341, 3.147], [-2.518, 6.231, 3.147], [-6.294, 5.341, 3.147], [-5.036, 6.231, 3.147], [-1.259, 5.341, 3.147], [-2.518, 2.67, 3.147], [-8.812, 8.902, 3.147], [-7.553, 9.792, 3.147], [-1.259, 1.78, 3.147], [0.0, 2.67, 3.147], [-0.002, 3.568, 4.4], [-8.815, 8.008, 4.399], [-5.038, 7.125, 4.404], [-1.263, 4.457, 4.396], [-2.521, 3.568, 4.399], [1.256, 4.454, 4.397], [-7.557, 7.116, 4.405], [2.513, 3.563, 4.403], [-3.777, 8.015, 4.405], [-5.035, 3.565, 4.414], [-3.778, 4.457, 4.418], [-6.3, 8.01, 4.416], [-2.524, 2.68, 5.648], [1.252, 1.776, 5.648], [-1.259, 1.782, 5.644], [-1.26, 5.342, 5.645], [-0.003, 2.676, 5.66], [-5.038, 6.241, 5.66], [-7.559, 6.222, 5.666], [-6.292, 5.342, 5.658], [-2.514, 6.242, 5.683], [-7.56, 9.79, 5.675], [-3.776, 5.358, 5.689], [-6.31, 8.899, 5.68], [-8.83, 8.012, 6.898], [-1.268, 4.461, 6.885], [1.258, 4.456, 6.895], [-6.283, 4.462, 6.911], [-2.523, 3.576, 6.896], [-0.006, 3.578, 6.918], [-7.58, 7.1, 6.917], [-5.028, 7.146, 6.916], [-7.566, 10.681, 6.938], [-5.028, 3.578, 6.953], [-6.322, 8.001, 6.959], [-3.77, 4.468, 6.97], [1.221, 1.791, 8.125], [-1.256, 1.798, 8.11], [-6.263, 5.374, 8.118], [-2.518, 2.647, 8.107], [-1.265, 5.358, 8.103], [-5.019, 6.278, 8.144], [-0.006, 2.679, 8.191], [-7.597, 6.177, 8.18], [-2.508, 6.256, 8.232], [-7.594, 9.774, 8.245], [-6.353, 8.867, 8.264], [-3.742, 5.381, 8.272], [-8.887, 8.034, 9.324], [-2.419, 3.497, 9.312], [-1.287, 0.939, 9.323], [-1.26, 4.466, 9.299], [-7.714, 7.076, 9.37], [-5.939, 4.75, 9.426], [-5.35, 6.945, 9.464], [0.013, 3.682, 9.479], [-0.055, 0.09, 9.522], [-4.976, 3.595, 9.536], [-6.506, 7.874, 9.545], [-3.656, 4.264, 9.704], [-4.515, 7.848, 10.063], [-5.505, 5.806, 10.269], [-8.766, 8.852, 10.356], [-1.162, 1.781, 10.423], [-1.446, 5.183, 10.384], [-2.177, 2.759, 10.512], [-7.899, 6.441, 10.542], [-2.946, 6.632, 10.694], [0.002, 3.484, 10.911], [-7.535, 10.544, 10.986], [-6.537, 8.145, 10.968], [-3.555, 4.483, 11.116], [-4.994, 8.703, 11.837], [-8.33, 7.892, 11.835], [-1.667, 4.122, 11.893], [1.246, 4.115, 12.171], [-4.736, 3.486, 12.31], [-0.406, 2.466, 13.703], [-0.739, 5.462, 13.733], [-4.012, 7.817, 13.84], [-7.122, 6.998, 13.788], [-2.109, 3.712, 15.207], [-5.171, 5.963, 15.044], [-5.99, 8.894, 15.171], [-8.722, 8.341, 15.011], [0.91, 4.215, 15.182], [-2.317, 6.512, 15.28], [-4.089, 7.839, 16.721], [-0.31, 2.448, 16.712], [-7.459, 10.202, 16.693], [-3.695, 4.835, 16.807], [-5.7, 8.978, 18.186], [-1.9, 3.589, 18.226], [-2.498, 6.648, 18.292], [-8.704, 8.405, 18.212], [-5.495, 6.162, 18.224], [0.843, 4.316, 18.282], [-3.758, 4.862, 19.734], [-7.463, 10.194, 19.72], [-7.058, 7.26, 19.801], [-0.782, 5.466, 19.72]]}, "structure_relaxed_in_r2scan": {"lattice_angstrom": [[2.518, 3.561, 0.0], [-10.071, 7.121, 0.0], [-3.738, 1.588, 35.214]], "species": ["Ga", "Ga", "Ga", "Ga", "Ga", "Ga", "Pt", "Pt", "Pt", "Pt", "Ga", "Ga", "Ga", "Ga", "Ga", "O", "O", "O", "O", "O", "O", "O", "O", "O", "O", "O", "O", "C", "C", "C", "C", "C", "C", "C", "C", "C", "C", "C", "C", "C", "C", "C", "C", "C", "C", "C", "C", "C", "C", "C", "C", "C", "C", "C", "C", "C", "C", "C", "C", "C", "C", "C", "C", "C", "C", "C", "C", "C", "C", "C", "C", "C", "C", "C", "C", "C", "C", "C", "C", "C", "C", "C", "C", "C", "C", "C", "C", "C", "C", "C", "C", "C", "C", "C", "C", "C", "C", "C", "C", "C", "C", "C", "C", "C", "C", "C", "C", "C", "C", "C", "C", "C", "C", "C", "C", "C", "C", "C", "C", "C", "C", "C", "C", "C", "C", "C", "C", "C", "C", "C", "C", "C", "C", "C", "C", "C", "C", "C", "C", "C", "C", "C", "C", "C", "C", "C", "C", "C", "C", "C", "C", "C", "C", "C", "C", "C", "C", "C", "C", "C", "C", "C", "C", "C", "C", "C", "C", "C", "C", "C", "C", "C", "C", "C", "C", "C", "C", "C", "C", "C", "C", "C", "C", "C", "C", "C", "C", "C", "C", "C", "C", "C", "C", "C", "C", "C", "C", "C", "C", "C", "C", "C", "C", "C", "C", "C", "C", "O", "O", "O", "O", "O", "O", "O", "O", "O", "O", "O", "O", "Ga", "Ga", "Ga", "Ga", "Ga", "Pt", "Pt", "Pt", "Pt", "Ga", "Ga", "Ga", "Ga", "Ga", "Ga", "Pt", "Pt", "Pt", "Pt", "Ga", "Ga", "Ga", "Ga", "Ga", "Ga", "Pt", "Pt", "Pt", "Pt"], "cartesian_positions_angstrom": [[-5.25, 6.944, -14.118], [-4.727, 4.014, -13.996], [-1.472, 1.574, -13.846], [-8.56, 9.378, -13.874], [-8.01, 6.052, -14.004], [-1.8, 4.355, -13.972], [-6.899, 7.915, -12.664], [-9.679, 7.484, -12.635], [-3.26, 2.654, -12.525], [-3.651, 5.956, -12.405], [-4.982, 4.222, -11.039], [-1.893, 4.214, -10.965], [1.445, 3.91, -10.793], [-5.268, 7.221, -10.725], [-8.232, 7.596, -10.509], [-0.076, 3.657, -9.801], [-6.333, 4.561, -9.776], [-3.662, 4.354, -9.73], [-6.394, 8.315, -9.618], [-7.459, 10.405, -9.519], [-7.601, 6.405, -9.238], [-2.19, 2.739, -9.274], [-1.556, 5.293, -9.241], [-8.828, 8.785, -9.208], [-5.057, 6.212, -9.181], [-2.672, 6.176, -9.175], [-1.069, 1.837, -9.166], [-0.016, 3.768, -8.328], [-3.749, 4.24, -8.314], [-3.776, 7.91, -8.295], [-6.305, 7.956, -8.236], [-0.005, 0.088, -8.186], [-5.043, 7.064, -8.158], [-2.517, 7.045, -8.116], [-7.572, 7.126, -8.104], [-8.815, 8.054, -8.082], [-1.26, 0.969, -8.092], [-1.321, 4.498, -8.069], [-2.445, 3.498, -8.069], [-6.294, 5.333, -7.004], [-6.296, 8.915, -6.997], [-7.556, 9.801, -6.968], [0.005, 2.702, -6.962], [-3.781, 5.313, -6.97], [-5.036, 6.201, -6.928], [-7.555, 6.216, -6.926], [1.258, 1.821, -6.901], [-2.536, 6.21, -6.871], [-1.244, 1.806, -6.861], [-2.505, 2.653, -6.849], [-1.268, 5.356, -6.851], [-3.785, 7.998, -5.701], [-6.298, 8.005, -5.703], [-3.786, 4.435, -5.681], [-5.04, 7.107, -5.679], [-10.059, 7.129, -5.677], [-7.552, 7.115, -5.671], [0.006, 3.582, -5.677], [-8.809, 8.025, -5.658], [-2.534, 7.114, -5.651], [-1.242, 0.897, -5.643], [-2.521, 3.562, -5.631], [-1.26, 4.453, -5.629], [-6.3, 5.34, -4.424], [-6.292, 8.9, -4.424], [-7.547, 9.791, -4.415], [-3.785, 5.341, -4.413], [-7.554, 6.233, -4.411], [-5.041, 6.232, -4.412], [0.007, 2.67, -4.41], [-2.526, 6.232, -4.396], [-2.518, 2.67, -4.388], [-1.253, 1.781, -4.394], [1.265, 1.78, -4.403], [-1.261, 5.344, -4.387], [-7.553, 7.121, -3.147], [-6.294, 8.011, -3.147], [-2.518, 7.121, -3.147], [-3.777, 4.451, -3.147], [-5.036, 7.121, -3.147], [-3.777, 8.011, -3.147], [-2.518, 3.561, -3.147], [-1.259, 4.451, -3.147], [-7.553, 10.682, -3.147], [-8.812, 8.011, -3.147], [0.0, 3.561, -3.147], [-1.259, 0.89, -3.147], [-6.294, 8.902, -1.888], [-7.553, 6.231, -1.888], [-3.777, 5.341, -1.888], [-2.518, 6.231, -1.888], [-6.294, 5.341, -1.888], [-5.036, 6.231, -1.888], [-1.259, 5.341, -1.888], [-2.518, 2.67, -1.888], [-8.812, 8.902, -1.888], [-7.553, 9.792, -1.888], [-1.259, 1.78, -1.888], [0.0, 2.67, -1.888], [-7.553, 7.121, -0.629], [-6.294, 8.011, -0.629], [-2.518, 7.121, -0.629], [-3.777, 4.451, -0.629], [-5.036, 7.121, -0.629], [-3.777, 8.011, -0.629], [-2.518, 3.561, -0.629], [-1.259, 4.451, -0.629], [-7.553, 10.682, -0.629], [-8.812, 8.011, -0.629], [0.0, 3.561, -0.629], [1.259, 4.451, -0.629], [-6.294, 8.902, 0.629], [-7.553, 6.231, 0.629], [-3.777, 5.341, 0.629], [-2.518, 6.231, 0.629], [-6.294, 5.341, 0.629], [-5.036, 6.231, 0.629], [-1.259, 5.341, 0.629], [-2.518, 2.67, 0.629], [-8.812, 8.902, 0.629], [-7.553, 9.792, 0.629], [-1.259, 1.78, 0.629], [0.0, 2.67, 0.629], [-7.553, 7.121, 1.888], [-6.294, 8.011, 1.888], [-2.518, 7.121, 1.888], [-3.777, 4.451, 1.888], [-5.036, 7.121, 1.888], [-3.777, 8.011, 1.888], [-2.518, 3.561, 1.888], [-1.259, 4.451, 1.888], [-7.553, 10.682, 1.888], [-8.812, 8.011, 1.888], [0.0, 3.561, 1.888], [1.259, 4.451, 1.888], [-6.294, 8.902, 3.147], [-7.553, 6.231, 3.147], [-3.777, 5.341, 3.147], [-2.518, 6.231, 3.147], [-6.294, 5.341, 3.147], [-5.036, 6.231, 3.147], [-1.259, 5.341, 3.147], [-2.518, 2.67, 3.147], [-8.812, 8.902, 3.147], [-7.553, 9.792, 3.147], [-1.259, 1.78, 3.147], [0.0, 2.67, 3.147], [0.002, 3.562, 4.405], [-8.813, 8.009, 4.401], [-5.033, 7.123, 4.408], [-1.259, 4.453, 4.396], [-2.518, 3.563, 4.399], [1.262, 4.45, 4.4], [-7.558, 7.116, 4.407], [2.519, 3.556, 4.41], [-3.774, 8.015, 4.405], [-5.035, 3.565, 4.412], [-3.776, 4.454, 4.416], [-6.297, 8.006, 4.415], [-2.518, 2.672, 5.645], [1.256, 1.77, 5.655], [-1.254, 1.778, 5.649], [-1.258, 5.344, 5.643], [0.002, 2.668, 5.663], [-5.03, 6.242, 5.669], [-7.561, 6.221, 5.668], [-6.288, 5.347, 5.66], [-2.511, 6.24, 5.676], [-7.556, 9.779, 5.68], [-3.771, 5.353, 5.69], [-6.304, 8.89, 5.686], [-8.824, 8.006, 6.905], [-1.259, 4.457, 6.882], [1.269, 4.446, 6.896], [-6.278, 4.46, 6.913], [-2.513, 3.565, 6.896], [0.002, 3.572, 6.925], [-7.578, 7.094, 6.926], [-5.021, 7.145, 6.925], [-7.556, 10.672, 6.946], [-5.026, 3.572, 6.952], [-6.319, 7.989, 6.965], [-3.763, 4.458, 6.971], [1.231, 1.782, 8.138], [-1.242, 1.786, 8.112], [-6.264, 5.374, 8.122], [-2.507, 2.639, 8.109], [-1.252, 5.347, 8.107], [-5.01, 6.271, 8.153], [0.007, 2.674, 8.201], [-7.597, 6.178, 8.186], [-2.497, 6.244, 8.228], [-7.583, 9.766, 8.264], [-6.344, 8.858, 8.271], [-3.731, 5.363, 8.288], [-8.884, 8.023, 9.334], [-2.41, 3.488, 9.318], [-1.274, 0.934, 9.338], [-1.256, 4.455, 9.301], [-7.714, 7.078, 9.372], [-5.94, 4.738, 9.424], [-5.343, 6.937, 9.474], [0.019, 3.679, 9.496], [-0.048, 0.081, 9.534], [-4.969, 3.591, 9.523], [-6.498, 7.864, 9.542], [-3.644, 4.268, 9.679], [-4.505, 7.832, 10.069], [-5.502, 5.791, 10.277], [-8.76, 8.86, 10.361], [-1.131, 1.79, 10.421], [-1.476, 5.193, 10.369], [-2.174, 2.735, 10.515], [-7.89, 6.432, 10.546], [-2.933, 6.628, 10.687], [-0.002, 3.505, 10.926], [-7.527, 10.538, 11.026], [-6.523, 8.145, 10.959], [-3.561, 4.473, 11.117], [-4.97, 8.7, 11.821], [-8.332, 7.874, 11.821], [-1.694, 4.15, 11.878], [1.243, 4.097, 12.199], [-4.764, 3.53, 12.3], [-0.442, 2.494, 13.659], [-0.792, 5.485, 13.758], [-4.001, 7.828, 13.842], [-7.17, 6.965, 13.802], [-2.158, 3.752, 15.209], [-5.165, 5.98, 15.077], [-6.042, 8.87, 15.162], [-8.771, 8.375, 14.945], [0.892, 4.231, 15.145], [-2.344, 6.53, 15.324], [-4.126, 7.921, 16.693], [-0.399, 2.501, 16.658], [-7.471, 10.243, 16.626], [-3.722, 4.853, 16.826], [-5.739, 9.034, 18.157], [-1.935, 3.634, 18.268], [-2.553, 6.684, 18.307], [-8.715, 8.418, 18.078], [-5.528, 6.232, 18.184], [0.763, 4.376, 18.181], [-3.838, 4.919, 19.752], [-7.566, 10.253, 19.588], [-7.115, 7.309, 19.785], [-0.8, 5.513, 19.723]]}}, {"contact_face": "(01-11)", "contact_strains_percent": [2.7, -3.6], "area_angstrom2": 53.8, "formula": "C168Ga28O24Pt16", "electron_barrier_eV": 3.31, "hole_barrier_eV": 1.99, "interface_energy_J_per_m2": 0.66, "rough_electron_barriers_at_the_semiconductors_upper_and_lower_faces_from_the_field_in_its_middle_eV": [3.81, 2.81], "k_mesh": [6, 2, 1], "largest_force_eV_per_angstrom": 0.338, "relaxation_settled": true, "thickest_mixed_layer_angstrom": 0.0, "contact_atoms": 44, "contact_atoms_over_3.6_angstrom_from_the_semiconductors": 36, "structure_from_the_learned_potential": {"lattice_angstrom": [[2.518, 3.561, 0.0], [-10.071, 7.121, 0.0], [5.417, -3.565, 34.384]], "species": ["Ga", "Ga", "Pt", "Ga", "Ga", "Pt", "Pt", "Pt", "Ga", "Ga", "Ga", "Ga", "O", "O", "O", "O", "O", "O", "O", "O", "O", "O", "O", "O", "C", "C", "C", "C", "C", "C", "C", "C", "C", "C", "C", "C", "C", "C", "C", "C", "C", "C", "C", "C", "C", "C", "C", "C", "C", "C", "C", "C", "C", "C", "C", "C", "C", "C", "C", "C", "C", "C", "C", "C", "C", "C", "C", "C", "C", "C", "C", "C", "C", "C", "C", "C", "C", "C", "C", "C", "C", "C", "C", "C", "C", "C", "C", "C", "C", "C", "C", "C", "C", "C", "C", "C", "C", "C", "C", "C", "C", "C", "C", "C", "C", "C", "C", "C", "C", "C", "C", "C", "C", "C", "C", "C", "C", "C", "C", "C", "C", "C", "C", "C", "C", "C", "C", "C", "C", "C", "C", "C", "C", "C", "C", "C", "C", "C", "C", "C", "C", "C", "C", "C", "C", "C", "C", "C", "C", "C", "C", "C", "C", "C", "C", "C", "C", "C", "C", "C", "C", "C", "C", "C", "C", "C", "C", "C", "C", "C", "C", "C", "C", "C", "C", "C", "C", "C", "C", "C", "C", "C", "C", "C", "C", "C", "C", "C", "C", "C", "C", "C", "O", "O", "O", "O", "O", "O", "O", "O", "O", "O", "O", "O", "Ga", "Ga", "Ga", "Ga", "Ga", "Pt", "Pt", "Pt", "Ga", "Ga", "Pt", "Ga", "Ga", "Ga", "Pt", "Pt", "Ga", "Ga", "Pt", "Pt", "Ga", "Ga", "Ga", "Ga", "Pt", "Pt", "Ga", "Ga", "Pt", "Pt", "Ga", "Ga"], "cartesian_positions_angstrom": [[-3.666, 4.666, -12.595], [-7.736, 9.51, -12.398], [-0.011, 1.382, -11.883], [-0.476, 4.126, -11.742], [-6.077, 5.808, -11.692], [-3.054, 6.916, -11.483], [-5.886, 8.238, -11.228], [-2.639, 2.952, -11.146], [-8.235, 7.219, -10.834], [-2.37, 5.189, -9.702], [-0.914, 2.015, -9.665], [-4.396, 7.459, -9.388], [-3.931, 5.665, -8.585], [0.063, 2.828, -8.387], [-6.19, 5.236, -8.33], [-1.49, 4.664, -8.128], [-8.629, 8.012, -8.042], [-3.297, 3.555, -8.058], [-4.74, 3.461, -8.049], [-7.554, 7.083, -8.011], [-6.825, 9.287, -7.774], [1.88, 3.883, -7.748], [-1.97, 1.95, -7.695], [-5.41, 7.551, -7.667], [-3.862, 5.726, -7.173], [0.061, 2.455, -7.053], [-2.863, 2.733, -7.044], [-7.747, 9.931, -6.992], [-6.216, 5.516, -6.981], [-0.985, 1.416, -6.96], [-5.93, 8.69, -6.957], [-1.465, 5.312, -6.927], [-2.559, 6.32, -6.886], [-8.754, 8.833, -6.876], [-7.468, 6.272, -6.839], [-5.09, 6.46, -6.803], [-0.02, 3.502, -5.758], [-2.573, 3.551, -5.734], [-1.302, 4.401, -5.731], [-3.806, 4.491, -5.712], [-6.273, 4.504, -5.658], [-5.045, 3.626, -5.662], [1.259, 4.375, -5.633], [-8.783, 7.99, -5.626], [-7.52, 10.636, -5.62], [-7.525, 7.133, -5.614], [-6.268, 8.033, -5.597], [-5.013, 7.179, -5.541], [-2.543, 2.656, -4.445], [-0.013, 2.651, -4.439], [-1.273, 5.323, -4.428], [-3.773, 5.356, -4.428], [-1.274, 1.765, -4.426], [-2.519, 6.242, -4.411], [-6.276, 5.372, -4.396], [-8.811, 8.897, -4.391], [-7.542, 9.776, -4.387], [-6.286, 8.921, -4.378], [-7.537, 6.243, -4.376], [-5.017, 6.248, -4.366], [-7.553, 7.121, -3.147], [-6.294, 8.011, -3.147], [-2.518, 7.121, -3.147], [-3.777, 4.451, -3.147], [-5.036, 7.121, -3.147], [-3.777, 8.011, -3.147], [-2.518, 3.561, -3.147], [-1.259, 4.451, -3.147], [-7.553, 10.682, -3.147], [-8.812, 8.011, -3.147], [0.0, 3.561, -3.147], [-1.259, 0.89, -3.147], [-6.294, 8.902, -1.888], [-7.553, 6.231, -1.888], [-3.777, 5.341, -1.888], [-2.518, 6.231, -1.888], [-6.294, 5.341, -1.888], [-5.036, 6.231, -1.888], [-1.259, 5.341, -1.888], [-2.518, 2.67, -1.888], [-8.812, 8.902, -1.888], [-7.553, 9.792, -1.888], [-1.259, 1.78, -1.888], [0.0, 2.67, -1.888], [-7.553, 7.121, -0.629], [-6.294, 8.011, -0.629], [-2.518, 7.121, -0.629], [-3.777, 4.451, -0.629], [-5.036, 7.121, -0.629], [-3.777, 8.011, -0.629], [-2.518, 3.561, -0.629], [-1.259, 4.451, -0.629], [-7.553, 10.682, -0.629], [-8.812, 8.011, -0.629], [0.0, 3.561, -0.629], [1.259, 4.451, -0.629], [-6.294, 8.902, 0.629], [-7.553, 6.231, 0.629], [-3.777, 5.341, 0.629], [-2.518, 6.231, 0.629], [-6.294, 5.341, 0.629], [-5.036, 6.231, 0.629], [-1.259, 5.341, 0.629], [-2.518, 2.67, 0.629], [-8.812, 8.902, 0.629], [-7.553, 9.792, 0.629], [-1.259, 1.78, 0.629], [0.0, 2.67, 0.629], [-7.553, 7.121, 1.888], [-6.294, 8.011, 1.888], [-2.518, 7.121, 1.888], [-3.777, 4.451, 1.888], [-5.036, 7.121, 1.888], [-3.777, 8.011, 1.888], [-2.518, 3.561, 1.888], [-1.259, 4.451, 1.888], [-7.553, 10.682, 1.888], [-8.812, 8.011, 1.888], [0.0, 3.561, 1.888], [1.259, 4.451, 1.888], [-6.294, 8.902, 3.147], [-7.553, 6.231, 3.147], [-3.777, 5.341, 3.147], [-2.518, 6.231, 3.147], [-6.294, 5.341, 3.147], [-5.036, 6.231, 3.147], [-1.259, 5.341, 3.147], [-2.518, 2.67, 3.147], [-8.812, 8.902, 3.147], [-7.553, 9.792, 3.147], [-1.259, 1.78, 3.147], [0.0, 2.67, 3.147], [2.512, 3.56, 4.399], [-5.036, 7.126, 4.398], [-3.771, 8.01, 4.404], [-3.769, 4.46, 4.406], [1.254, 4.452, 4.407], [-7.556, 7.115, 4.401], [-5.025, 3.567, 4.411], [-6.299, 8.007, 4.407], [-8.816, 8.005, 4.405], [-0.001, 3.564, 4.4], [-1.257, 4.456, 4.402], [-2.515, 3.567, 4.413], [-7.567, 9.786, 5.652], [-5.034, 6.236, 5.653], [-7.566, 6.22, 5.658], [-6.293, 5.343, 5.654], [-3.763, 5.358, 5.659], [-2.504, 6.249, 5.679], [-1.251, 5.36, 5.658], [-0.003, 2.68, 5.659], [-1.258, 1.791, 5.672], [-6.31, 8.891, 5.668], [1.245, 1.777, 5.666], [-2.508, 2.686, 5.686], [-7.565, 10.668, 6.897], [-3.748, 4.486, 6.916], [-3.773, 8.007, 6.912], [-1.244, 4.485, 6.909], [-7.578, 7.091, 6.908], [1.254, 4.454, 6.932], [0.003, 3.568, 6.914], [-5.04, 7.125, 6.914], [-8.828, 7.994, 6.934], [-6.319, 7.98, 6.944], [-2.492, 3.596, 6.955], [-5.012, 3.598, 6.95], [-7.574, 9.764, 8.118], [-6.295, 5.326, 8.132], [-5.041, 6.234, 8.136], [-3.732, 5.393, 8.152], [-1.234, 5.389, 8.16], [-7.606, 6.17, 8.135], [-0.001, 2.667, 8.157], [-1.25, 1.802, 8.223], [1.238, 1.78, 8.217], [-6.348, 8.844, 8.219], [-2.487, 2.686, 8.242], [-2.475, 6.286, 8.235], [2.482, 3.516, 9.32], [-1.201, 4.5, 9.346], [-0.01, 3.576, 9.357], [1.259, 4.392, 9.445], [-7.703, 7.014, 9.365], [-3.636, 4.542, 9.399], [-8.885, 7.93, 9.48], [-6.001, 4.672, 9.485], [-5.348, 6.878, 9.49], [-2.429, 3.666, 9.509], [-4.859, 3.733, 9.568], [-6.485, 7.829, 9.581], [-4.412, 7.556, 10.17], [-5.695, 5.77, 10.289], [-7.556, 9.775, 10.306], [-3.575, 5.446, 10.362], [-7.828, 6.125, 10.346], [-1.116, 5.3, 10.421], [-0.159, 2.916, 10.492], [-1.191, 1.106, 10.824], [-8.949, 8.116, 10.964], [-2.363, 3.472, 10.971], [-6.413, 7.996, 10.997], [-4.862, 3.58, 11.125], [1.282, 2.758, 11.6], [-2.57, 5.243, 11.833], [-2.426, 1.883, 11.855], [-7.688, 7.04, 11.907], [-5.706, 4.62, 12.499], [-4.026, 6.05, 13.77], [1.504, 3.363, 13.864], [-1.123, 4.94, 13.975], [-0.616, 2.208, 14.105], [-6.721, 8.923, 14.128], [-6.922, 6.345, 14.053], [-3.396, 3.801, 14.615], [0.787, 3.832, 16.215], [-5.426, 5.35, 15.91], [-1.575, 2.842, 16.379], [-5.298, 7.925, 16.115], [-1.528, 5.371, 16.63], [-7.758, 7.057, 16.45], [-7.482, 9.582, 17.202], [-3.817, 4.242, 17.413], [0.171, 1.55, 17.681], [-3.723, 6.837, 17.746], [-2.045, 2.965, 18.961], [-5.721, 8.291, 18.725], [-1.95, 5.566, 19.314], [-8.116, 7.351, 19.126], [-4.281, 4.538, 19.951], [2.077, 2.791, 19.763], [-0.33, 1.687, 20.234], [-4.172, 7.121, 20.408], [-0.202, 4.308, 20.624], [-6.614, 6.134, 20.655]]}, "structure_relaxed_in_r2scan": {"lattice_angstrom": [[2.518, 3.561, 0.0], [-10.071, 7.121, 0.0], [5.553, -3.539, 34.277]], "species": ["Ga", "Ga", "Pt", "Ga", "Ga", "Pt", "Pt", "Pt", "Ga", "Ga", "Ga", "Ga", "O", "O", "O", "O", "O", "O", "O", "O", "O", "O", "O", "O", "C", "C", "C", "C", "C", "C", "C", "C", "C", "C", "C", "C", "C", "C", "C", "C", "C", "C", "C", "C", "C", "C", "C", "C", "C", "C", "C", "C", "C", "C", "C", "C", "C", "C", "C", "C", "C", "C", "C", "C", "C", "C", "C", "C", "C", "C", "C", "C", "C", "C", "C", "C", "C", "C", "C", "C", "C", "C", "C", "C", "C", "C", "C", "C", "C", "C", "C", "C", "C", "C", "C", "C", "C", "C", "C", "C", "C", "C", "C", "C", "C", "C", "C", "C", "C", "C", "C", "C", "C", "C", "C", "C", "C", "C", "C", "C", "C", "C", "C", "C", "C", "C", "C", "C", "C", "C", "C", "C", "C", "C", "C", "C", "C", "C", "C", "C", "C", "C", "C", "C", "C", "C", "C", "C", "C", "C", "C", "C", "C", "C", "C", "C", "C", "C", "C", "C", "C", "C", "C", "C", "C", "C", "C", "C", "C", "C", "C", "C", "C", "C", "C", "C", "C", "C", "C", "C", "C", "C", "C", "C", "C", "C", "C", "C", "C", "C", "C", "C", "O", "O", "O", "O", "O", "O", "O", "O", "O", "O", "O", "O", "Ga", "Ga", "Ga", "Ga", "Ga", "Pt", "Pt", "Pt", "Ga", "Ga", "Pt", "Ga", "Ga", "Ga", "Pt", "Pt", "Ga", "Ga", "Pt", "Pt", "Ga", "Ga", "Ga", "Ga", "Pt", "Pt", "Ga", "Ga", "Pt", "Pt", "Ga", "Ga"], "cartesian_positions_angstrom": [[-3.832, 4.488, -12.658], [-7.625, 9.719, -12.279], [0.207, 1.577, -11.822], [-0.68, 4.042, -11.748], [-5.857, 5.865, -11.65], [-3.301, 6.791, -11.572], [-5.682, 8.37, -11.327], [-2.797, 2.815, -11.148], [-8.016, 7.335, -10.91], [-2.309, 5.127, -9.75], [-0.976, 2.017, -9.699], [-4.281, 7.447, -9.393], [-3.9, 5.65, -8.588], [0.058, 2.79, -8.414], [-6.196, 5.274, -8.354], [-1.485, 4.639, -8.097], [-8.649, 8.013, -8.044], [-3.32, 3.536, -8.051], [-4.752, 3.503, -7.992], [-7.562, 7.086, -8.016], [-6.823, 9.299, -7.79], [1.847, 3.872, -7.755], [-1.975, 1.945, -7.706], [-5.394, 7.55, -7.689], [-3.858, 5.713, -7.174], [0.055, 2.448, -7.077], [-2.866, 2.72, -7.041], [-7.746, 9.937, -6.996], [-6.217, 5.524, -6.992], [-0.99, 1.416, -6.971], [-5.933, 8.686, -6.977], [-1.468, 5.297, -6.919], [-2.561, 6.309, -6.864], [-8.755, 8.832, -6.881], [-7.474, 6.269, -6.848], [-5.087, 6.452, -6.817], [-0.027, 3.504, -5.76], [-2.572, 3.549, -5.729], [-1.304, 4.401, -5.72], [-3.809, 4.489, -5.711], [-6.271, 4.504, -5.666], [-5.047, 3.619, -5.647], [1.253, 4.38, -5.642], [-8.78, 7.99, -5.628], [-7.52, 10.64, -5.626], [-7.529, 7.128, -5.619], [-6.271, 8.029, -5.612], [-5.011, 7.175, -5.552], [-2.543, 2.654, -4.442], [-0.016, 2.654, -4.442], [-1.272, 5.318, -4.432], [-3.771, 5.355, -4.424], [-1.277, 1.762, -4.425], [-2.518, 6.24, -4.406], [-6.276, 5.368, -4.4], [-8.81, 8.896, -4.4], [-7.542, 9.781, -4.39], [-6.286, 8.919, -4.386], [-7.537, 6.242, -4.382], [-5.015, 6.246, -4.37], [-7.553, 7.121, -3.147], [-6.294, 8.011, -3.147], [-2.518, 7.121, -3.147], [-3.777, 4.451, -3.147], [-5.036, 7.121, -3.147], [-3.777, 8.011, -3.147], [-2.518, 3.561, -3.147], [-1.259, 4.451, -3.147], [-7.553, 10.682, -3.147], [-8.812, 8.011, -3.147], [0.0, 3.561, -3.147], [-1.259, 0.89, -3.147], [-6.294, 8.902, -1.888], [-7.553, 6.231, -1.888], [-3.777, 5.341, -1.888], [-2.518, 6.231, -1.888], [-6.294, 5.341, -1.888], [-5.036, 6.231, -1.888], [-1.259, 5.341, -1.888], [-2.518, 2.67, -1.888], [-8.812, 8.902, -1.888], [-7.553, 9.792, -1.888], [-1.259, 1.78, -1.888], [0.0, 2.67, -1.888], [-7.553, 7.121, -0.629], [-6.294, 8.011, -0.629], [-2.518, 7.121, -0.629], [-3.777, 4.451, -0.629], [-5.036, 7.121, -0.629], [-3.777, 8.011, -0.629], [-2.518, 3.561, -0.629], [-1.259, 4.451, -0.629], [-7.553, 10.682, -0.629], [-8.812, 8.011, -0.629], [0.0, 3.561, -0.629], [1.259, 4.451, -0.629], [-6.294, 8.902, 0.629], [-7.553, 6.231, 0.629], [-3.777, 5.341, 0.629], [-2.518, 6.231, 0.629], [-6.294, 5.341, 0.629], [-5.036, 6.231, 0.629], [-1.259, 5.341, 0.629], [-2.518, 2.67, 0.629], [-8.812, 8.902, 0.629], [-7.553, 9.792, 0.629], [-1.259, 1.78, 0.629], [0.0, 2.67, 0.629], [-7.553, 7.121, 1.888], [-6.294, 8.011, 1.888], [-2.518, 7.121, 1.888], [-3.777, 4.451, 1.888], [-5.036, 7.121, 1.888], [-3.777, 8.011, 1.888], [-2.518, 3.561, 1.888], [-1.259, 4.451, 1.888], [-7.553, 10.682, 1.888], [-8.812, 8.011, 1.888], [0.0, 3.561, 1.888], [1.259, 4.451, 1.888], [-6.294, 8.902, 3.147], [-7.553, 6.231, 3.147], [-3.777, 5.341, 3.147], [-2.518, 6.231, 3.147], [-6.294, 5.341, 3.147], [-5.036, 6.231, 3.147], [-1.259, 5.341, 3.147], [-2.518, 2.67, 3.147], [-8.812, 8.902, 3.147], [-7.553, 9.792, 3.147], [-1.259, 1.78, 3.147], [0.0, 2.67, 3.147], [2.513, 3.556, 4.401], [-5.039, 7.121, 4.404], [-3.776, 8.01, 4.402], [-3.769, 4.461, 4.406], [1.258, 4.451, 4.41], [-7.56, 7.111, 4.402], [-5.028, 3.571, 4.41], [-6.303, 8.004, 4.407], [-8.817, 8.004, 4.408], [0.001, 3.564, 4.404], [-1.255, 4.459, 4.404], [-2.513, 3.57, 4.412], [-7.566, 9.784, 5.653], [-5.038, 6.228, 5.658], [-7.571, 6.213, 5.653], [-6.298, 5.335, 5.655], [-3.765, 5.356, 5.66], [-2.504, 6.248, 5.676], [-1.248, 5.356, 5.662], [-0.0, 2.675, 5.661], [-1.257, 1.786, 5.678], [-6.314, 8.885, 5.668], [1.25, 1.773, 5.671], [-2.507, 2.684, 5.682], [-7.569, 10.663, 6.903], [-3.749, 4.487, 6.917], [-3.78, 8.0, 6.913], [-1.245, 4.485, 6.913], [-7.587, 7.078, 6.904], [1.255, 4.451, 6.942], [0.001, 3.568, 6.913], [-5.047, 7.119, 6.914], [-8.833, 7.985, 6.938], [-6.329, 7.97, 6.941], [-2.494, 3.594, 6.952], [-5.013, 3.596, 6.951], [-7.584, 9.757, 8.127], [-6.302, 5.322, 8.13], [-5.044, 6.231, 8.143], [-3.731, 5.396, 8.152], [-1.229, 5.397, 8.154], [-7.613, 6.162, 8.131], [-0.004, 2.673, 8.155], [-1.248, 1.804, 8.234], [1.229, 1.777, 8.218], [-6.357, 8.833, 8.218], [-2.482, 2.696, 8.245], [-2.472, 6.291, 8.24], [2.479, 3.499, 9.334], [-1.198, 4.51, 9.338], [0.004, 3.578, 9.352], [1.259, 4.409, 9.462], [-7.715, 6.997, 9.355], [-3.642, 4.548, 9.398], [-8.897, 7.942, 9.488], [-6.017, 4.664, 9.476], [-5.359, 6.868, 9.496], [-2.426, 3.673, 9.503], [-4.868, 3.73, 9.552], [-6.499, 7.825, 9.588], [-4.431, 7.559, 10.176], [-5.726, 5.765, 10.291], [-7.561, 9.788, 10.338], [-3.592, 5.44, 10.374], [-7.848, 6.114, 10.33], [-1.113, 5.313, 10.401], [-0.133, 2.903, 10.469], [-1.209, 1.101, 10.84], [-8.945, 8.152, 10.917], [-2.349, 3.494, 10.949], [-6.455, 7.99, 10.993], [-4.845, 3.568, 11.074], [1.265, 2.794, 11.669], [-2.555, 5.282, 11.836], [-2.446, 1.933, 11.849], [-7.749, 7.025, 11.902], [-5.599, 4.7, 12.37], [-3.992, 6.145, 13.779], [1.392, 2.811, 14.047], [-0.978, 5.146, 14.009], [-0.764, 1.681, 14.153], [-6.598, 8.704, 13.904], [-6.857, 6.161, 13.944], [-3.288, 3.962, 14.561], [0.49, 3.745, 16.167], [-5.465, 5.25, 15.872], [-1.802, 2.753, 16.282], [-5.338, 7.841, 15.983], [-1.684, 5.302, 16.713], [-7.882, 6.947, 16.255], [-7.676, 9.439, 16.839], [-3.958, 4.195, 17.492], [-0.085, 1.416, 17.586], [-3.85, 6.795, 17.71], [-2.267, 2.906, 18.947], [-5.951, 8.265, 18.486], [-2.155, 5.521, 19.446], [-8.339, 7.322, 18.88], [-4.57, 4.522, 19.938], [1.919, 2.687, 19.627], [-0.57, 1.559, 20.158], [-4.491, 7.076, 20.191], [-0.354, 4.132, 20.447], [-6.883, 6.059, 20.493]]}}], "notes_on_the_results": {"notes": ["the search could add or remove atoms at the chemical potentials given, as if from a reservoir, and the interface energy includes what that gained; had the two crystals been their only source, with pure elements left over, the same cells would give 0.83 J/m², or less if those elements reacted in turn"]}, "run_times": ["structure search with the learned potential PET-MAD, 2 runs (236 to 248 atoms): 1,142 to 1,594 s each on 16 vCPUs (AMD EPYC, Intel Xeon).", "r²SCAN relaxation in our DFT code, 2 runs (236 to 248 atoms): 979 to 989 s each on 16 vCPUs (Intel Xeon).", "r²SCAN single point in our DFT code, 2 runs (236 to 248 atoms): 820 to 884 s each on 16 vCPUs (Intel Xeon)."]}